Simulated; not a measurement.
{"formula": "C12H17KO", "space_group": "P2_1", "property": "orbital make-up of the electronic states", "method": {"name": "r²SCAN+rVV10, with Löwdin's projections of the states", "program": "our DFT code", "known_error": "In our tests on 61 crystals, our DFT code and VASP agreed within 0.05 eV on a centre and 1 point on a share nine times in ten, but another choice of orbitals often changes a share by 10 to 60% of itself, and typically moves a centre by 0.1 eV, or by 0.3 for an early metal's d and 0.7 for a metal's p."}, "notes": ["Our DFT code projects the states on free atoms' orbitals, made orthogonal by Löwdin's method, and our own script averages over energy, so counts and shares are approximate.", "A shell's centre is the mean energy of the middle 80% of its filled states, over all its element's atoms, and its marks are the means around their 10% and 90% points. Its count includes its share of the bonds, so a formally empty shell has one too.", "What a shell has below the lowest energy that is counted, as in the 2s bands of N, O and F, is left out, so its count can be short.", "Energies are from the valence-band top, and states are counted down to −12 eV, or −17 for K 3p. A shell may have gaps between its marks, so its centre is a mean and needn't be a level. Weight in a distant band can pull a mark far out, and the centre too.", "The shares of the highest filled and the lowest empty state are means over any states that are degenerate with them. Those within 0.3 eV can differ, since a flatter band nearby can outweigh that state.", "The rest of the states lies in shells that aren't named, such as most elements' outer s, or in no orbital, as between the atoms. Most metals' empty p shells aren't projected on, so their neighbours' counts and shares take in part of that weight.", "The remaining notes are on the crystal's structure and ground state.", "The gap in r²SCAN+rVV10 is typically 20 to 30% too narrow, by our tests."], "values": {"filled_shells": {"K 3p": {"electrons_per_atom": 6.0, "centre_eV": -13.18, "lower_mark_eV": -13.4, "upper_mark_eV": -13.1}, "H 1s": {"electrons_per_atom": 0.7, "centre_eV": -5.66, "lower_mark_eV": -9.7, "upper_mark_eV": -3.5}, "C 2p": {"electrons_per_atom": 2.9, "centre_eV": -5.36, "lower_mark_eV": -9.1, "upper_mark_eV": -2.3}, "O 2p": {"electrons_per_atom": 4.8, "centre_eV": -2.97, "lower_mark_eV": -6.5, "upper_mark_eV": -0.5}}, "shares_within_0.3_eV_of_the_valence_band_top_percent": {"C 2p": 65, "O 2p": 31, "H 1s": 1, "the rest": 3}, "shares_within_0.3_eV_of_the_conduction_band_bottom_percent": {"C 2p": 83, "H 1s": 3, "the rest": 14}, "shares_of_the_highest_filled_state_percent": {"C 2p": 67, "O 2p": 29, "H 1s": 1, "the rest": 3}, "shares_of_the_lowest_empty_state_percent": {"C 2p": 81, "H 1s": 4, "the rest": 15}}, "structure": {"cell": {"a": 9.259, "b": 6.406, "c": 9.865, "beta": 99.4}, "sites": [["K", "2a", 0.1676, 0.0271, 0.4856], ["H", "2a", 0.0272, 0.216, 0.7591], ["H", "2a", 0.0466, 0.0365, 0.8983], ["H", "2a", 0.037, 0.3549, 0.3215], ["H", "2a", 0.1066, 0.7046, 0.1316], ["H", "2a", 0.1182, 0.2217, 0.1096], ["H", "2a", 0.1551, 0.56, 0.7846], ["H", "2a", 0.2592, 0.1765, 0.2514], ["H", "2a", 0.2739, 0.3845, 0.1392], ["H", "2a", 0.2944, 0.8919, 0.8601], ["H", "2a", 0.3104, 0.6996, 0.9902], ["H", "2a", 0.298, 0.2378, 0.7521], ["H", "2a", 0.3127, 0.3072, 0.927], ["H", "2a", 0.357, 0.6836, 0.2618], ["H", "2a", 0.4565, 0.7431, 0.9001], ["H", "2a", 0.4585, 0.3625, 0.8365], ["H", "2a", 0.4838, 0.8111, 0.6896], ["H", "2a", 0.525, 0.8527, 0.4505], ["C", "2a", 0.032, 0.6108, 0.1822], ["C", "2a", 0.1171, 0.4455, 0.2754], ["C", "2a", 0.1961, 0.2977, 0.1897], ["C", "2a", 0.1968, 0.5128, 0.5315], ["C", "2a", 0.2204, 0.5441, 0.3929], ["C", "2a", 0.2734, 0.5709, 0.785], ["C", "2a", 0.2946, 0.6152, 0.6392], ["C", "2a", 0.3371, 0.7363, 0.8889], ["C", "2a", 0.3387, 0.664, 0.3673], ["C", "2a", 0.3393, 0.3564, 0.8279], ["C", "2a", 0.4099, 0.7348, 0.6079], ["C", "2a", 0.4343, 0.7593, 0.4727], ["O", "2a", 0.0925, 0.394, 0.5602]], "relaxed_in": "r²SCAN+rVV10", "starting_structure": "a measured one from the Crystallography Open Database"}, "ground_state": {"method": "r²SCAN+rVV10", "program": "our DFT code", "energy_above_hull_meV_per_atom": 79, "magnetic_order": "none"}, "notes_on_the_results": {"notes": ["The highest energy at which K 3p holds most of the states is −13.05 eV, and the next band begins 1.20 eV above that.", "The remaining notes are on the crystal's structure and ground state.", "Its volume ends 7% smaller than in the measured structure from which it began. The calculation leaves out thermal and zero-point expansion."]}, "run_times": {"this_property": ["Our DFT code, r²SCAN+rVV10 single point with density of states (62 atoms, 36 k-points, 324-point k-mesh for the density of states): 2.6 min on 16 vCPUs (AMD EPYC)."]}}